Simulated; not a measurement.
{"material": "amorphous SiO₂/largely crystalline HfO₂ with an oxide layer of 75% Rb and 25% U", "family": "dipole layers between amorphous silica and largely crystalline hafnia", "design": {"dopant": "Rb", "codopant": "U", "share": 25}, "added_cations_1e14_per_cm2": {"Rb": 5.44, "U": 1.81}, "method": "Learned potentials made this structure. NEP89 quenched the two films, and PET-MAD relaxed them, and then, with every mass set to 25 u, melted the middle of the stack at 5000 K, held it at 3200 K for 4.5 ps, cooled it to 1400 K in 9 ps and then to 100 K, and relaxed it. r²SCAN at 500 eV (PAW, Γ point, dipole correction) then relaxed it for up to 12 steps, towards 0.12 eV/Å. Atoms tagged 0 stayed where the potentials put them, and those tagged 2 moved as one body. The undoped stacks' and crystalline oxides' values were calculated beforehand in the DFT code, with the same PAW files. A threshold shift is the vacuum step of a blank, which is the same stack with a layer of HfO₂, less this stack's.", "check_against_measurements": "This method missed its check: for six elements, differences between mean shifts were 0.32 V off, where 0.25 was allowed and predicting no change gives 0.44. That supports a large change's direction, and not its size. The other quantities are unchecked. No measured shift was compared for Rb. No measured shift was compared for U.", "limits": "There is no silicon channel, gate metal or fixed charge, and the layer was put at the interface by hand. The potentials have no explicit long-range electrostatics. PET-MAD's energies favour large dipoles more than r²SCAN's do, so it probably exaggerates differences between layers. The slab's free faces can set its gap. The melt's height is fixed by an assumed volume for each oxide, which the added thickness mostly repeats.", "note": "This is one small glass. Its step scatters from glass to glass by 0.6 to 1.2 V, depending on the layer, so only the mean of many is a prediction. A state's shares are as the DFT code divides it among the atoms, and another division would give other shares.", "zero_of_the_shifts": "The blank only adds HfO₂ to HfO₂, which should shift nothing, yet its vacuum step lies 0.26 ± 0.05 V from that of the stack with no layer, for an unknown cause. So the zero of these shifts is unsure by about that much, and those from the blank were mostly more negative than the measured ones.", "threshold_shift_of_all_cells_V": {"mean": -1.321, "standard_error": 0.109, "cells": 113, "mean_from_the_stack_with_no_layer": -1.048}, "r2SCAN": {"vacuum_step_hafnia_less_silica_eV": -0.092, "slab_gap_eV": 1.171, "highest_filled_state_shares": {"O": 0.95, "Si": 0.0, "Hf": 0.05, "U": 0.0, "Rb": 0.0}, "lowest_empty_state_shares": {"O": 0.09, "Si": 0.0, "Hf": 0.0, "U": 0.91, "Rb": 0.0}, "threshold_shift_V": -1.765, "largest_force_left_eV_per_angstrom": 0.104, "dopants": {"Rb": {"effective_coordination_number": 5.61, "oxygen_bond_angstrom": 2.94, "share_of_its_oxygens_on_Si": 0.62, "share_of_its_oxygens_on_Hf": 0.31}, "U": {"effective_coordination_number": 5.1, "oxygen_bond_angstrom": 2.071, "share_of_its_oxygens_on_Si": 0.42, "share_of_its_oxygens_on_Hf": 0.42}}, "Si_O_Si_bridges": 44, "oxygens_on_one_Si": 8, "O_O_bonds": 0}, "structure_from_the_learned_potentials": {"cell_angstrom": [10.5, 10.5, 30.0], "elements": "O O Si O Si O O O O O Si Si O O O O O O O Si O O Si O O O O O Si O O O O Si O Si O Si O O Si O O O Si O O O Si O Si Si Si Si Si O O O O O O O O O Si Si Si Si O Si O Si Hf O O O Hf Hf O O O O O O Hf Hf O O O O O O O O O O O O O O O Hf Hf O O Hf Hf O O Hf Hf O O O Hf O O Hf Hf Hf O Hf O O O O O Hf O O Hf Hf O Hf O O O O Hf Hf O O Hf Hf U O O Rb Rb O Rb O Rb O O Rb Rb O U O O", "tags": "00010011011110000011101100110101000001010110010010111111110011111000000011221221212122212111122122222211211112222122112211212112221121111212111211111111111111111", "positions_angstrom": [[3.497, 2.172, 6.379], [4.709, 10.22, 8.706], [0.591, 2.062, 8.741], [7.423, 2.592, 9.323], [2.102, 1.363, 6.389], [1.678, 7.81, 5.281], [0.823, 1.946, 10.32], [0.736, 10.36, 14.48], [9.574, 1.588, 8.397], [8.745, 1.071, 10.82], [6.781, 3.973, 9.806], [9.138, 5.09, 11.417], [5.387, 3.764, 10.57], [1.025, 2.388, 5.724], [9.637, 4.157, 6.472], [4.038, 8.484, 5.933], [7.383, 0.137, 8.348], [5.687, 0.768, 6.539], [5.309, 8.003, 10.514], [4.111, 4.438, 11.268], [7.685, 4.932, 10.729], [10.448, 8.305, 9.014], [4.57, 1.014, 9.681], [9.067, 5.676, 12.917], [1.365, 6.654, 7.662], [8.922, 6.267, 8.092], [7.999, 7.97, 10.076], [2.43, 7.938, 9.93], [2.509, 8.99, 6.039], [9.923, 1.702, 13.215], [2.26, 10.498, 5.514], [3.116, 1.009, 10.327], [4.19, 7.248, 8.31], [8.236, 1.189, 9.216], [9.948, 6.637, 5.746], [6.011, 10.142, 7.68], [7.526, 5.428, 6.052], [3.972, 7.316, 9.897], [5.747, 3.474, 6.454], [6.936, 9.617, 11.94], [4.978, 2.168, 6.993], [9.932, 6.211, 10.519], [2.801, 3.504, 11.129], [4.911, 2.234, 8.636], [9.001, 5.64, 6.601], [6.914, 7.068, 12.365], [5.216, 6.1, 6.414], [1.629, 1.094, 7.937], [2.192, 2.007, 11.186], [0.963, 3.523, 8.101], [6.789, 8.169, 11.206], [9.267, 7.181, 9.384], [5.585, 0.066, 12.338], [0.908, 1.359, 13.973], [7.832, 6.521, 13.646], [3.792, 5.896, 10.651], [4.547, 4.523, 12.806], [1.94, 1.429, 12.65], [6.573, 4.87, 8.507], [2.074, 9.091, 7.592], [7.655, 2.859, 12.596], [5.569, 0.947, 10.927], [9.788, 3.614, 11.388], [5.779, 1.222, 13.513], [9.038, 2.266, 11.972], [6.244, 4.941, 6.9], [4.938, 7.596, 6.942], [1.471, 7.997, 8.587], [6.199, 8.6, 7.214], [1.042, 6.544, 6.063], [1.518, 5.007, 5.779], [0.704, 3.779, 6.498], [9.818, 8.936, 20.548], [7.892, 1.565, 17.302], [6.367, 6.474, 22.904], [9.867, 3.951, 22.714], [6.477, 3.23, 17.562], [8.116, 5.359, 23.196], [8.112, 9.238, 24.65], [8.135, 10.308, 20.999], [6.366, 3.95, 22.712], [7.023, 3.006, 15.527], [2.866, 6.474, 22.905], [9.919, 10.227, 18.92], [4.616, 5.36, 23.196], [1.115, 0.111, 23.182], [8.119, 6.799, 24.716], [9.481, 2.155, 19.638], [9.865, 1.231, 22.896], [10.14, 4.954, 18.986], [2.783, 10.419, 19.053], [4.637, 10.28, 21.012], [4.407, 5.167, 20.951], [4.614, 9.239, 24.654], [4.616, 6.798, 24.719], [1.099, 5.174, 21.098], [6.363, 9.202, 22.7], [4.614, 3.985, 24.665], [9.866, 6.477, 22.894], [4.614, 1.543, 24.71], [9.866, 9.205, 22.698], [6.367, 7.949, 24.286], [4.463, 6.156, 19.24], [6.338, 9.987, 18.985], [2.866, 9.2, 22.7], [8.248, 6.138, 19.315], [9.956, 3.808, 20.618], [4.885, 4.6, 17.818], [6.395, 2.145, 19.309], [1.115, 5.359, 23.195], [9.866, 7.947, 24.281], [1.117, 3.985, 24.667], [1.115, 1.543, 24.713], [1.522, 2.364, 15.075], [2.866, 7.948, 24.287], [2.865, 1.226, 22.894], [2.601, 4.895, 18.969], [4.696, 0.883, 19.27], [9.866, 2.693, 24.294], [6.366, 2.692, 24.292], [2.11, 4.924, 16.271], [0.937, 1.102, 19.411], [8.114, 3.985, 24.668], [2.818, 7.452, 18.899], [2.864, 3.95, 22.711], [4.544, 7.804, 20.672], [1.11, 7.853, 20.795], [4.614, 0.11, 23.18], [1.111, 6.798, 24.716], [6.365, 1.226, 22.898], [8.005, 0.863, 19.093], [2.848, 3.815, 20.673], [8.115, 1.543, 24.714], [2.858, 8.964, 20.53], [1.071, 10.353, 21.04], [8.33, 5.046, 20.971], [1.643, 2.364, 17.963], [1.114, 9.238, 24.652], [1.116, 6.356, 19.421], [8.116, 0.113, 23.181], [9.886, 7.441, 18.918], [6.355, 6.959, 19.111], [6.35, 8.728, 20.586], [2.866, 2.692, 24.29], [6.043, 3.404, 13.899], [7.665, 4.663, 18.042], [1.175, 2.606, 20.745], [3.58, 0.195, 15.098], [4.408, 7.049, 13.87], [8.368, 7.67, 14.573], [9.812, 3.663, 16.344], [8.146, 7.767, 20.74], [0.029, 8.362, 16.236], [4.434, 9.6, 12.797], [4.464, 3.508, 15.204], [8.042, 0.068, 14.946], [0.002, 9.198, 12.019], [4.365, 1.931, 17.385], [3.025, 3.423, 16.817], [6.815, 5.385, 14.262], [3.891, 2.3, 20.254]]}, "structure_after_r2SCAN": {"cell_angstrom": [10.5, 10.5, 30.0], "elements": "O O Si O Si O O O O O Si Si O O O O O O O Si O O Si O O O O O Si O O O O Si O Si O Si O O Si O O O Si O O O Si O Si Si Si Si Si O O O O O O O O O Si Si Si Si O Si O Si Hf O O O Hf Hf O O O O O O Hf Hf O O O O O O O O O O O O O O O Hf Hf O O Hf Hf O O Hf Hf O O O Hf O O Hf Hf Hf O Hf O O O O O Hf O O Hf Hf O Hf O O O O Hf Hf O O Hf Hf U O O Rb Rb O Rb O Rb O O Rb Rb O U O O", "tags": "00010011011110000011101100110101000001010110010010111111110011111000000011221221212122212111122122222211211112222122112211212112221121111212111211111111111111111", "positions_angstrom": [[3.497, 2.172, 6.379], [4.709, 10.22, 8.706], [0.591, 2.062, 8.741], [7.421, 2.588, 9.334], [2.102, 1.363, 6.389], [1.678, 7.81, 5.281], [0.82, 1.929, 10.312], [0.755, 10.149, 14.306], [9.574, 1.588, 8.397], [8.751, 1.017, 10.799], [6.773, 3.968, 9.809], [9.162, 5.042, 11.406], [5.39, 3.774, 10.599], [1.025, 2.388, 5.724], [9.637, 4.157, 6.472], [4.038, 8.484, 5.933], [7.383, 0.137, 8.348], [5.687, 0.768, 6.539], [5.369, 7.929, 10.447], [4.096, 4.425, 11.302], [7.715, 4.904, 10.713], [10.448, 8.305, 9.014], [4.577, 1.009, 9.676], [9.076, 5.652, 12.893], [1.365, 6.654, 7.662], [8.922, 6.267, 8.092], [8.046, 7.898, 10.13], [2.436, 7.924, 9.926], [2.509, 8.99, 6.039], [9.927, 1.611, 13.198], [2.26, 10.498, 5.514], [3.124, 1.007, 10.314], [4.19, 7.248, 8.31], [8.236, 1.189, 9.216], [9.948, 6.637, 5.746], [6.011, 10.142, 7.68], [7.526, 5.428, 6.052], [3.983, 7.294, 9.9], [5.747, 3.474, 6.454], [6.907, 9.515, 11.943], [4.978, 2.168, 6.993], [9.986, 6.137, 10.491], [2.788, 3.497, 11.081], [4.911, 2.234, 8.636], [9.001, 5.64, 6.601], [6.869, 6.955, 12.378], [5.216, 6.1, 6.414], [1.629, 1.094, 7.937], [2.193, 2.0, 11.163], [0.963, 3.523, 8.101], [6.801, 8.065, 11.218], [9.296, 7.143, 9.396], [5.527, -0.072, 12.265], [0.905, 1.178, 13.899], [7.774, 6.352, 13.65], [3.791, 5.894, 10.692], [4.459, 4.43, 12.857], [1.95, 1.396, 12.616], [6.573, 4.87, 8.507], [2.074, 9.091, 7.592], [7.616, 2.72, 12.567], [5.586, 0.898, 10.911], [9.78, 3.551, 11.418], [5.723, 0.996, 13.496], [9.029, 2.189, 11.97], [6.244, 4.941, 6.9], [4.938, 7.596, 6.942], [1.471, 7.997, 8.587], [6.199, 8.6, 7.214], [1.042, 6.544, 6.063], [1.518, 5.007, 5.779], [0.704, 3.779, 6.498], [9.54, 8.264, 20.415], [7.535, 0.887, 17.114], [6.083, 5.76, 22.774], [9.583, 3.237, 22.584], [6.21, 2.558, 17.419], [7.832, 4.644, 23.066], [7.828, 8.524, 24.52], [7.853, 9.627, 20.832], [6.082, 3.235, 22.582], [7.027, 2.707, 15.424], [2.582, 5.759, 22.776], [9.653, 9.564, 18.756], [4.332, 4.645, 23.066], [0.831, -0.603, 23.052], [7.835, 6.085, 24.586], [9.199, 1.489, 19.467], [9.581, 0.516, 22.766], [9.863, 4.285, 18.862], [2.524, 9.756, 18.907], [4.356, 9.607, 20.868], [4.118, 4.48, 20.832], [4.33, 8.525, 24.524], [4.332, 6.084, 24.589], [0.816, 4.481, 20.96], [6.079, 8.488, 22.571], [4.33, 3.271, 24.535], [9.582, 5.762, 22.764], [4.33, 0.829, 24.581], [9.582, 8.491, 22.569], [6.083, 7.234, 24.157], [4.196, 5.523, 19.175], [6.051, 9.323, 18.847], [2.582, 8.485, 22.57], [7.969, 5.476, 19.206], [9.668, 3.124, 20.49], [4.612, 3.99, 17.732], [6.149, 1.487, 19.176], [0.831, 4.645, 23.065], [9.582, 7.232, 24.151], [0.833, 3.271, 24.537], [0.831, 0.828, 24.583], [1.508, 2.101, 15.073], [2.582, 7.234, 24.157], [2.581, 0.512, 22.765], [2.325, 4.201, 18.847], [4.428, 0.225, 19.146], [9.582, 1.978, 24.164], [6.081, 1.978, 24.163], [2.01, 4.498, 16.259], [0.671, 0.434, 19.275], [7.83, 3.271, 24.539], [2.544, 6.784, 18.784], [2.58, 3.235, 22.581], [4.266, 7.134, 20.576], [0.83, 7.172, 20.674], [4.33, -0.604, 23.05], [0.827, 6.084, 24.586], [6.081, 0.512, 22.768], [7.724, 0.185, 18.931], [2.563, 3.125, 20.572], [7.831, 0.829, 24.585], [2.582, 8.295, 20.403], [0.791, 9.668, 20.886], [8.046, 4.356, 20.833], [1.436, 1.696, 17.823], [0.83, 8.524, 24.523], [0.832, 5.693, 19.303], [7.831, -0.602, 23.051], [9.615, 6.783, 18.789], [6.075, 6.321, 19.005], [6.081, 8.059, 20.458], [2.582, 1.978, 24.16], [5.971, 3.172, 13.874], [7.359, 4.0, 17.955], [0.893, 1.921, 20.59], [3.543, -0.179, 15.017], [4.426, 6.921, 13.968], [8.209, 7.45, 14.681], [9.614, 3.16, 16.317], [7.877, 7.088, 20.624], [-0.164, 8.126, 16.289], [4.333, 9.451, 12.581], [4.484, 3.061, 15.151], [8.058, -0.227, 14.664], [0.369, 9.035, 11.866], [4.155, 1.384, 17.28], [2.803, 2.942, 16.843], [6.808, 5.141, 14.196], [3.632, 1.64, 20.127]]}, "run_times": ["melt and quench of 2 cells with the learned potential PET-MAD, 64 runs (161 atoms): 2,244 to 7,553 s each on 4 vCPUs (AMD EPYC, Intel Xeon).", "r²SCAN relaxation, 122 runs (161 atoms): 326 to 2,683 s each on 16 vCPUs (AMD EPYC, Intel Xeon).", "HSE06 single point, 2 runs (161 atoms): 611 to 837 s each on 16 vCPUs (AMD EPYC)."]}